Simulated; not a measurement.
{"formula": "AgAu4In", "space_group": "C2/m", "property": "Bader charges", "method": {"name": "r²SCAN, with Bader's analysis of the density", "program": "our DFT code", "known_error": "In our tests on over 100 crystals, our DFT code's and VASP's mean charges of an element differed by 0.01 e in the median, and by about 0.3 e at most, in perchlorates, where our DFT code's match a calculation with all the electrons."}, "notes": ["Sites are numbered by element in the order of the structure's list, and are given only where an element's atoms differ by 0.05 e or more.", "A Bader charge is not an oxidation state: in a salt it's usually smaller, and in an alloy it also counts how the atoms share the space.", "Our own script averages the atoms' charges, and gives any maximum of the density on a bond between two like atoms of a non-metal or metalloid to those atoms.", "Electrons between the atoms, as in an electride, count as an atom's unless the density has a maximum there.", "The values leave out spin–orbit coupling."], "values": {"mean_charges_e": {"Ag": 0.2, "Au": -0.27, "In": 0.89}, "charges_of_unlike_sites_e": {"Au1": -0.25, "Au2": -0.3}, "mean_basin_volumes_Å3": {"Ag": 15.9, "Au": 19.2, "In": 15.5}}, "structure": {"cell": {"a": 5.061, "b": 8.915, "c": 5.046, "beta": 107.85}, "sites": [["Ag", "2a", 0, 0, 0], ["Au", "4g", 0, 0.3341, 0], ["Au", "4h", 0, 0.1653, 0.5], ["In", "2d", 0, 0.5, 0.5]], "relaxed_in": "r²SCAN", "starting_structure": "a calculated one from the Alexandria database"}, "ground_state": {"method": "r²SCAN", "program": "our DFT code", "energy_above_hull_meV_per_atom": 16, "magnetic_order": "none"}, "run_times": {"this_property": ["Our DFT code, r²SCAN single point with Bader charges (6 atoms, 864 k-points): 35 s on 4 vCPUs (AMD EPYC)."]}}